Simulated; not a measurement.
{"series": "Selective deposition: a molecule's loss from a layer of BuSH [butanethiol] on bare C54-TiSi₂(001), by each co-reactant", "what_changes": "the co-reactant", "about": "These values are gathered from the members' own records, and the series may have further members that aren't given here. A pair of members is compared in the methods that have both. The methods disagree on it if two put it in opposite orders, each by more than any stated margin, and it's otherwise too close to tell if one is within that margin. Signs are counted likewise. A percentage is null where the mean size is within the margin. Agreement between methods doesn't show that they're right.", "quantities": [{"quantity": "the energy of the fastest reaction's top, from the reactants, in eV", "methods_and_checks": ["Each member is the first loss from one small, full layer, of a molecule from its better-held half (or of the nearest pairs, for a disulfide). A molecule's going back as it came is left out of the losses by heat. Which sorts were searched depends on what lies near those molecules, such as a proton of the face's, so a difference between members may be their packings' doing. A lower path, or another reaction altogether, may exist. Plane-wave PAW DFT on slabs in the DFT code. Learned potentials proposed the structures, r²SCAN+rVV10 converged them, and any other method is a single point on those. Energies have no zero-point terms. The fastest of the searched reactions is taken for each member, by transition-state theory at 250 °C and 10 Pa, so its sort can change along the series. No rate can exceed the gas's collisions with a site. A star marks what is bound to the surface, and an amorphous face is one small patch, whose sites may not be typical. A product can fall back until its by-product leaves, or until a further step uses it up, which is assumed to take a second. An H atom that splits off an arriving molecule on a metal is assumed not to return. This method's transition states missed our check against measurements: r²SCAN+rVV10 put 18 of 19, mostly of small molecules on silicon and metals, lower against the gas than experiments do, and was off by 0.38 eV on average (76% of their mean size, or 3.7 decades in a rate at 250 °C), and rev-vdW-DF2 by 0.30 eV (59%). A second check judged r²SCAN+rVV10's mean errors by pass marks that we fixed beforehand. Its measurements are mostly of small molecules, and its desorptions mostly of weakly bound ones, near 200 K. The 55 free-energy barriers to desorption from metals were 22% off, mostly too high, which passes, but is no better than guessing one value for all (rev-vdW-DF2 was 30% off, mostly too low, and misses). Without Au and Ag r²SCAN+rVV10's error is 32%, which would miss. The 31 on bare oxides and graphite were 18% off, which passes (rev-vdW-DF2 was 29% off, and misses). The 20 prefactors of desorption were 1.5 decades off, mostly too high, which only just passes, but is no better than guessing one value for all. The 16 free-energy barriers to a first reaction on metals were 26% off, mostly too low, which misses (rev-vdW-DF2 was 26% off, mostly too low, and misses). The 14 free-energy barriers to a layer's decomposition on metals were 51% off, mostly too high, which misses, and is no better than guessing one value for all (rev-vdW-DF2 was 50% off, and misses). The worst was four times too high, in a perfect layer that left its fragments no free site, and 3 more layers gave no value. The 10 chances that a precursor reacts at a collision were 4.2 decades off, too high in 8, which misses, and is no better than guessing one value for all (rev-vdW-DF2 was 4.0 decades off, too high in 8, and misses). About half of those references are our estimates from the dose that saturates a face, whereas the calculation is for its best site. The 12 chances that H₂ or CH₄ reacts at a collision with a metal were 1.6 decades off, too high in 12, which passes (rev-vdW-DF2 was 1.0 decades off, too high in 10, and passes). The 43 full layers' densities were 27% off, which misses. On metals the outcome was right for 42 of 43 molecules that react on heating, and 18 of 27 that leave whole, which misses. Another 5 of its slowest cases hadn't ended. No rate was checked for a precursor of Mo, Ru or Hf, on a native oxide, or for any precursor on a layer. These are calculated steps on ideal slabs, and no forecast of whether or where a film grows, even where the methods agree. A rule that we built on such steps called 22 of 50 published cases of selective deposition rightly (44%), where always saying “no selectivity” gets 25."], "members": [{"member": "H₂ [hydrogen]", "note": "C₄H₉S* + H₂ → BuSH + H*. A stretch of its way has no located saddle, and a higher one may lie there. In r²SCAN+rVV10 its products lie 1.08 eV above that top, which can matter more to its rate. The layer is crowded, in that its weakest molecule gains 0.7 eV less than a lone one in r²SCAN+rVV10. Any one molecule's loss can relieve that, so a fast loss may only thin the layer. ", "r²SCAN+rVV10": 0.76, "rev-vdW-DF2": 0.76, "optB88-vdW": 0.78}, {"member": "H₂O [water]", "note": "C₄H₉S* + H₂O → BuSH + OH*. A stretch of its way has no located saddle, and a higher one may lie there. One of its bonds parts where no saddle was located, so its saddle is that of another stage. In r²SCAN+rVV10 its products lie 0.57 eV above that top, which can matter more to its rate. The layer is crowded, in that its weakest molecule gains 0.7 eV less than a lone one in r²SCAN+rVV10. Any one molecule's loss can relieve that, so a fast loss may only thin the layer.", "r²SCAN+rVV10": 0.23, "rev-vdW-DF2": 0.23, "optB88-vdW": 0.22}], "agreement": {"margin": 0.03, "all methods": {"on_each_member's_sign": {"agree": 2, "disagree": 0}, "on_each_pair's_order": {"agree": 1, "disagree": 0}}, "rev-vdW-DF2 against r²SCAN+rVV10": {"on_each_member's_sign": {"agree": 2, "disagree": 0}, "on_each_pair's_order": {"agree": 1, "disagree": 0}, "mean_difference": 0.0, "mean_absolute_difference_as_percent_of_the_mean_size": 0.0, "mean_absolute_difference_in_changes_between_members_as_percent_of_their_mean_size": 0.0}, "optB88-vdW against r²SCAN+rVV10": {"on_each_member's_sign": {"agree": 2, "disagree": 0}, "on_each_pair's_order": {"agree": 1, "disagree": 0}, "mean_difference": 0.005, "mean_absolute_difference_as_percent_of_the_mean_size": 3.0, "mean_absolute_difference_in_changes_between_members_as_percent_of_their_mean_size": 5.7}}}, {"quantity": "the fastest reaction's barrier from the bound molecule, in eV", "methods_and_checks": ["Each member is the first loss from one small, full layer, of a molecule from its better-held half (or of the nearest pairs, for a disulfide). A molecule's going back as it came is left out of the losses by heat. Which sorts were searched depends on what lies near those molecules, such as a proton of the face's, so a difference between members may be their packings' doing. A lower path, or another reaction altogether, may exist. Plane-wave PAW DFT on slabs in the DFT code. Learned potentials proposed the structures, r²SCAN+rVV10 converged them, and any other method is a single point on those. Energies have no zero-point terms. The fastest of the searched reactions is taken for each member, by transition-state theory at 250 °C and 10 Pa, so its sort can change along the series. No rate can exceed the gas's collisions with a site. A star marks what is bound to the surface, and an amorphous face is one small patch, whose sites may not be typical. A product can fall back until its by-product leaves, or until a further step uses it up, which is assumed to take a second. An H atom that splits off an arriving molecule on a metal is assumed not to return. This method's transition states missed our check against measurements: r²SCAN+rVV10 put 18 of 19, mostly of small molecules on silicon and metals, lower against the gas than experiments do, and was off by 0.38 eV on average (76% of their mean size, or 3.7 decades in a rate at 250 °C), and rev-vdW-DF2 by 0.30 eV (59%). A second check judged r²SCAN+rVV10's mean errors by pass marks that we fixed beforehand. Its measurements are mostly of small molecules, and its desorptions mostly of weakly bound ones, near 200 K. The 55 free-energy barriers to desorption from metals were 22% off, mostly too high, which passes, but is no better than guessing one value for all (rev-vdW-DF2 was 30% off, mostly too low, and misses). Without Au and Ag r²SCAN+rVV10's error is 32%, which would miss. The 31 on bare oxides and graphite were 18% off, which passes (rev-vdW-DF2 was 29% off, and misses). The 20 prefactors of desorption were 1.5 decades off, mostly too high, which only just passes, but is no better than guessing one value for all. The 16 free-energy barriers to a first reaction on metals were 26% off, mostly too low, which misses (rev-vdW-DF2 was 26% off, mostly too low, and misses). The 14 free-energy barriers to a layer's decomposition on metals were 51% off, mostly too high, which misses, and is no better than guessing one value for all (rev-vdW-DF2 was 50% off, and misses). The worst was four times too high, in a perfect layer that left its fragments no free site, and 3 more layers gave no value. The 10 chances that a precursor reacts at a collision were 4.2 decades off, too high in 8, which misses, and is no better than guessing one value for all (rev-vdW-DF2 was 4.0 decades off, too high in 8, and misses). About half of those references are our estimates from the dose that saturates a face, whereas the calculation is for its best site. The 12 chances that H₂ or CH₄ reacts at a collision with a metal were 1.6 decades off, too high in 12, which passes (rev-vdW-DF2 was 1.0 decades off, too high in 10, and passes). The 43 full layers' densities were 27% off, which misses. On metals the outcome was right for 42 of 43 molecules that react on heating, and 18 of 27 that leave whole, which misses. Another 5 of its slowest cases hadn't ended. No rate was checked for a precursor of Mo, Ru or Hf, on a native oxide, or for any precursor on a layer. These are calculated steps on ideal slabs, and no forecast of whether or where a film grows, even where the methods agree. A rule that we built on such steps called 22 of 50 published cases of selective deposition rightly (44%), where always saying “no selectivity” gets 25."], "members": [{"member": "H₂ [hydrogen]", "note": "C₄H₉S* + H₂ → BuSH + H*. A stretch of its way has no located saddle, and a higher one may lie there. In r²SCAN+rVV10 its products lie 1.08 eV above that top, which can matter more to its rate. The layer is crowded, in that its weakest molecule gains 0.7 eV less than a lone one in r²SCAN+rVV10. Any one molecule's loss can relieve that, so a fast loss may only thin the layer. ", "r²SCAN+rVV10": 0.79, "rev-vdW-DF2": 0.8, "optB88-vdW": 0.84}, {"member": "H₂O [water]", "note": "C₄H₉S* + H₂O → BuSH + OH*. A stretch of its way has no located saddle, and a higher one may lie there. One of its bonds parts where no saddle was located, so its saddle is that of another stage. In r²SCAN+rVV10 its products lie 0.57 eV above that top, which can matter more to its rate. The layer is crowded, in that its weakest molecule gains 0.7 eV less than a lone one in r²SCAN+rVV10. Any one molecule's loss can relieve that, so a fast loss may only thin the layer.", "r²SCAN+rVV10": 0.47, "rev-vdW-DF2": 0.4, "optB88-vdW": 0.45}], "agreement": {"margin": 0.03, "all methods": {"on_each_member's_sign": {"agree": 2, "disagree": 0}, "on_each_pair's_order": {"agree": 1, "disagree": 0}}, "rev-vdW-DF2 against r²SCAN+rVV10": {"on_each_member's_sign": {"agree": 2, "disagree": 0}, "on_each_pair's_order": {"agree": 1, "disagree": 0}, "mean_difference": -0.03, "mean_absolute_difference_as_percent_of_the_mean_size": 6.3, "mean_absolute_difference_in_changes_between_members_as_percent_of_their_mean_size": 25.0}, "optB88-vdW against r²SCAN+rVV10": {"on_each_member's_sign": {"agree": 2, "disagree": 0}, "on_each_pair's_order": {"agree": 1, "disagree": 0}, "mean_difference": 0.015, "mean_absolute_difference_as_percent_of_the_mean_size": 5.6, "mean_absolute_difference_in_changes_between_members_as_percent_of_their_mean_size": 21.9}}}, {"quantity": "the fastest reaction's effective free-energy barrier G at 250 °C and 10 Pa, in eV, such that its rate for a site is (kT/h) exp(−G/kT)", "methods_and_checks": ["Each member is the first loss from one small, full layer, of a molecule from its better-held half (or of the nearest pairs, for a disulfide). A molecule's going back as it came is left out of the losses by heat. Which sorts were searched depends on what lies near those molecules, such as a proton of the face's, so a difference between members may be their packings' doing. A lower path, or another reaction altogether, may exist. Plane-wave PAW DFT on slabs in the DFT code. Learned potentials proposed the structures, r²SCAN+rVV10 converged them, and any other method is a single point on those. Energies have no zero-point terms. The fastest of the searched reactions is taken for each member, by transition-state theory at 250 °C and 10 Pa, so its sort can change along the series. No rate can exceed the gas's collisions with a site. A star marks what is bound to the surface, and an amorphous face is one small patch, whose sites may not be typical. A product can fall back until its by-product leaves, or until a further step uses it up, which is assumed to take a second. An H atom that splits off an arriving molecule on a metal is assumed not to return. This method's transition states missed our check against measurements: r²SCAN+rVV10 put 18 of 19, mostly of small molecules on silicon and metals, lower against the gas than experiments do, and was off by 0.38 eV on average (76% of their mean size, or 3.7 decades in a rate at 250 °C), and rev-vdW-DF2 by 0.30 eV (59%). A second check judged r²SCAN+rVV10's mean errors by pass marks that we fixed beforehand. Its measurements are mostly of small molecules, and its desorptions mostly of weakly bound ones, near 200 K. The 55 free-energy barriers to desorption from metals were 22% off, mostly too high, which passes, but is no better than guessing one value for all (rev-vdW-DF2 was 30% off, mostly too low, and misses). Without Au and Ag r²SCAN+rVV10's error is 32%, which would miss. The 31 on bare oxides and graphite were 18% off, which passes (rev-vdW-DF2 was 29% off, and misses). The 20 prefactors of desorption were 1.5 decades off, mostly too high, which only just passes, but is no better than guessing one value for all. The 16 free-energy barriers to a first reaction on metals were 26% off, mostly too low, which misses (rev-vdW-DF2 was 26% off, mostly too low, and misses). The 14 free-energy barriers to a layer's decomposition on metals were 51% off, mostly too high, which misses, and is no better than guessing one value for all (rev-vdW-DF2 was 50% off, and misses). The worst was four times too high, in a perfect layer that left its fragments no free site, and 3 more layers gave no value. The 10 chances that a precursor reacts at a collision were 4.2 decades off, too high in 8, which misses, and is no better than guessing one value for all (rev-vdW-DF2 was 4.0 decades off, too high in 8, and misses). About half of those references are our estimates from the dose that saturates a face, whereas the calculation is for its best site. The 12 chances that H₂ or CH₄ reacts at a collision with a metal were 1.6 decades off, too high in 12, which passes (rev-vdW-DF2 was 1.0 decades off, too high in 10, and passes). The 43 full layers' densities were 27% off, which misses. On metals the outcome was right for 42 of 43 molecules that react on heating, and 18 of 27 that leave whole, which misses. Another 5 of its slowest cases hadn't ended. No rate was checked for a precursor of Mo, Ru or Hf, on a native oxide, or for any precursor on a layer. These are calculated steps on ideal slabs, and no forecast of whether or where a film grows, even where the methods agree. A rule that we built on such steps called 22 of 50 published cases of selective deposition rightly (44%), where always saying “no selectivity” gets 25."], "members": [{"member": "H₂ [hydrogen]", "note": "C₄H₉S* + H₂ → BuSH + H*. A stretch of its way has no located saddle, and a higher one may lie there. In r²SCAN+rVV10 its products lie 1.08 eV above that top, which can matter more to its rate. In r²SCAN+rVV10 that rate is 10^-9.1 s⁻¹. The layer is crowded, in that its weakest molecule gains 0.7 eV less than a lone one in r²SCAN+rVV10. Any one molecule's loss can relieve that, so a fast loss may only thin the layer. ", "r²SCAN+rVV10": 2.3, "rev-vdW-DF2": 2.32, "optB88-vdW": 2.52}, {"member": "H₂O [water]", "note": "C₄H₉S* + H₂O → BuSH + OH*. A stretch of its way has no located saddle, and a higher one may lie there. One of its bonds parts where no saddle was located, so its saddle is that of another stage. In r²SCAN+rVV10 its products lie 0.57 eV above that top, which can matter more to its rate. In r²SCAN+rVV10 that rate is 10^-1.2 s⁻¹. The layer is crowded, in that its weakest molecule gains 0.7 eV less than a lone one in r²SCAN+rVV10. Any one molecule's loss can relieve that, so a fast loss may only thin the layer.", "r²SCAN+rVV10": 1.47, "rev-vdW-DF2": 1.47, "optB88-vdW": 1.46}], "agreement": {"margin": 0.05, "all methods": {"on_each_member's_sign": {"agree": 2, "disagree": 0}, "on_each_pair's_order": {"agree": 1, "disagree": 0}}, "rev-vdW-DF2 against r²SCAN+rVV10": {"on_each_member's_sign": {"agree": 2, "disagree": 0}, "on_each_pair's_order": {"agree": 1, "disagree": 0}, "mean_difference": 0.01, "mean_absolute_difference_as_percent_of_the_mean_size": 0.5, "mean_absolute_difference_in_changes_between_members_as_percent_of_their_mean_size": 2.4}, "optB88-vdW against r²SCAN+rVV10": {"on_each_member's_sign": {"agree": 2, "disagree": 0}, "on_each_pair's_order": {"agree": 1, "disagree": 0}, "mean_difference": 0.105, "mean_absolute_difference_as_percent_of_the_mean_size": 6.1, "mean_absolute_difference_in_changes_between_members_as_percent_of_their_mean_size": 27.7}}}]}